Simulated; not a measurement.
{"formula": "TlYGeBr6", "space_group": "P312", "property": "spin–orbit splittings at the band edges", "method": {"name": "r²SCAN with spin–orbit coupling", "program": "dft", "known_error": "In our tests on 11 semiconductors with no atom heavier than tellurium, r²SCAN's split-off energies were typically 5% under the measured ones (in Carrier and Wei, arXiv:cond-mat/0403409), while its gaps are usually too narrow, and its spin splittings have had only one test against measurement (Sakano et al., arXiv:1205.3005)."}, "notes": ["The bands, and so the gap, were made self-consistent with spin–orbit coupling, with no atom moved.", "Coordinates of k are in the reciprocal axes of the conventional cell.", "The remaining notes are on the crystal's structure and ground state.", "The gap of a halide in r²SCAN+rVV10 is typically 25 to 35% too narrow, by our tests.", "With spin–orbit coupling a gap in r²SCAN+rVV10 is usually too narrow, so it needn't be nearer the real one than the gap without."], "structure": {"cell": {"a": 7.232, "c": 6.89}, "sites": [["Tl", "1a", 0, 0, 0], ["Y", "1d", "1/3", "2/3", 0.5], ["Ge", "1f", "2/3", "1/3", 0.5], ["Br", "6l", -0.0001, 0.3721, 0.2658]], "relaxed_in": "r²SCAN+rVV10", "starting_structure": "a calculated one from the Alexandria database"}, "values": {"r²SCAN_gap_without_the_coupling_eV": 3.45, "r²SCAN_gap_with_the_coupling_eV": 3.21, "valence_top_at": "near k = (0, 0, 0.08)", "conduction_bottom_at": "near k = (0, 0, 0.44)", "valence_spin_splitting_meV": 48, "valence_spin_splitting_coefficient_α_eV_Å": 0.32, "conduction_spin_splitting_meV": 100, "conduction_spin_splitting_coefficient_α_eV_Å": 0.92}, "ground_state": {"method": "r²SCAN+rVV10", "program": "dft", "energy_above_hull_meV_per_atom": 29, "magnetic_order": "none"}, "notes_on_the_results": {"notes": ["Without the coupling, neither edge is a threefold level that lies clear of the other bands, so no split-off energy is given.", "Spins at the valence edge: the band's two branches lie 48 meV apart. The edge lies 0.076 Å⁻¹ from Γ, where time reversal makes them meet, and 14 meV higher than the band there. Near Γ they part by 2αk, with a linear coefficient α of 0.32 eV Å along [0 0 1] and 0.23 across it. The spins point towards the point or away from it, in a radial pattern, one way where k lies along [0 0 1] and the other way where it lies across that. Their component along any one axis makes up at most 49% of their squared length, with each direction of k weighted by its splitting squared. Rashba's pattern makes up 0% of the spins' squared length, with the same weights.", "Spins at the conduction edge: the band's two branches lie 101 meV apart. The edge lies 0.057 Å⁻¹ from A, where time reversal makes them meet, and 29 meV lower than the band there. Near A they part by 2αk, with a linear coefficient α of 0.92 eV Å along [0 0 1] and 0.16 across it. The spins keep mostly to one axis, along [0 0 1]. Their component along it makes up 100% of their squared length, with each direction of k weighted by its splitting squared. But the spin–orbit field that splits the branches keeps less to one axis than the spins do, since they follow it more fully along some axes than along others. The field's share, which is the largest α² over the sum of α² along α's three principal axes, is 94%, and counts as the overall share. Rashba's pattern makes up 0% of the spins' squared length, with the same weights."]}, "run_times": {"this_property": ["r²SCAN single point, 2 runs (9 atoms): 6 s (4×4×4 k-mesh) and 8 s (150 k-points) on 4 vCPUs (AMD EPYC).", "r²SCAN single point with band energies, 3 runs (9 atoms, 4×4×4 k-mesh): from 10 s (bands at 23 k-points) to 21 s (bands at 63 k-points) on 4 vCPUs (AMD EPYC), summing to 42 s.", "r²SCAN+SOC single point with band energies (9 atoms, 4×4×4 k-mesh, with a search for the band edges over many further k-points): 29 s on 16 vCPUs (Intel Xeon).", "Together these used 11 vCPU-minutes."]}}